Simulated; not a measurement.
{"formula": "CoNiAs2", "space_group": "P-3m1", "property": "relaxed structure and formation energy", "method": {"name": "r²SCAN", "program": "dft", "known_error": "On magnetic metals in our tests, it missed measured formation enthalpies by 0.08 eV per atom and volumes by 2% on average. Its competing phases and elements may have used any of our builds. Put on one zero, their energies agreed within 0.13 meV per atom in nine of ten, but about one magnetic run in fifty ended in another state."}, "notes": ["A learned potential took the relaxation's first steps, and DFT finished it. No distortion of lower symmetry was looked for, except any that an order of spins or orbitals brings, so the crystal may be unstable against one.", "The hull is built from a list of measured and predicted phases of these elements, in the same method. Most of those were relaxed by a learned potential and then loosely by DFT, which in a few left the potential's cell as it was.", "In our tests the cohesive energies of 22 transition metals missed by 0.4 eV per atom on average, and a compound carries its elements' errors in proportion.", "The states at the Fermi level are averaged over about 0.1 eV.", "Our list of phases has no other structure of this formula, so none was compared.", "The relaxed crystal is itself among the listed phases, one from the Materials Project.", "r²SCAN puts the magnetic metals Cr, Fe and Co too low in energy beside many of their compounds, so one that has been made can seem unstable, most of all where that element is among its competing phases. In our tests, the formation energies of CoSb, Co₂P, Zr₂Co, HfCo₂, FeGe, FeSi and Cr₃Si lay about 0.1 to 0.2 eV per atom above measured ones, but those of Pt's alloys with Cr or Fe (CrPt₃, FePt, FePt₃ and Fe₃Pt) lay about as far below."], "caution": "Some of these results are doubtful; see the notes after them.", "structure": {"cell": {"a": 3.571, "c": 4.99}, "sites": [["Co", "1a", 0, 0, 0], ["Ni", "1b", 0, 0, 0.5], ["As", "2d", "1/3", "2/3", 0.2415]], "relaxed_in": "r²SCAN", "before_relaxation": {"source": "a calculated one from the Materials Project", "space_group": "P-3m1", "cell": {"a": 3.61, "c": 5.007}, "sites": [["Co", "1a", 0, 0, 0], ["Ni", "1b", 0, 0, 0.5], ["As", "2d", "1/3", "2/3", 0.2403]]}}, "values": {"formation_energy_eV_per_atom": -0.223, "energy_above_hull_meV_per_atom": 43, "cohesive_energy_eV_per_atom": 4.0, "band_gap_eV": 0.0, "states_at_fermi_level_per_eV_per_atom": 0.57, "unenhanced_sommerfeld_coefficient_mJ_per_K2_per_mol_of_atoms": 1.36, "density_g_per_cm3": 8.06, "volume_Å3_per_atom": 13.78, "magnetic_order": "antiferromagnetic", "kind_of_order_is_decided_in_this_method": false, "net_moment_μB_per_formula_unit": 0.0, "dimensions_of_bonding": 3, "is_polar": false, "nearest_neighbours_Å": {"Co–As": 2.39, "Ni–As": 2.43}, "neighbours": {"Co": "6 As at 2.39 Å and 2 Ni at 2.50 Å [CoAs₆ octahedron, angles 83 to 97°]", "Ni": "6 As at 2.43 Å and 2 Co at 2.50 Å [NiAs₆ octahedron, angles 86 to 94°]", "As": "3 Co at 2.39 Å and 3 Ni at 2.43 Å"}, "shortest_distances_of_other_pairs_Å": {"Co–Co": 3.57, "Ni–Ni": 3.57}, "lowest_mixture_of_other_formulas": [{"formula": "CoAs2", "space_group": "P2_1/c", "share_of_atoms": 0.477, "formation_energy_eV_per_atom": -0.277, "structure_is_from": "the Materials Project"}, {"formula": "Ni11As8", "space_group": "P4_12_12", "share_of_atoms": 0.432, "formation_energy_eV_per_atom": -0.309, "structure_is_from": "the Materials Project"}, {"formula": "Co", "share_of_atoms": 0.091}], "energy_above_that_mixture_meV_per_atom": 43}, "notes_on_the_results": {"notes": ["Through its 6 As, Co shares faces with 2 Ni, edges with 6 Co, and corners with 12 Ni. Through its 6 As, Ni shares faces with 2 Co, edges with 6 Ni, and corners with 12 Co.", "The formation energy is relative to ferromagnetic fcc Co (lower in r²SCAN than its usual form), ferromagnetic fcc Ni and black As (not its usual form).", "The magnetic order is undecided, since the lowest states are too close to rank with confidence. DFT often gives a metal weak moments that the real one lacks, so this one's may not be real."]}, "run_times": {"relaxation_and_ground_state": ["r²SCAN single point, 11 runs: from 4 s (4 atoms, 240 k-points, spin-polarised) to 22 s (8 atoms, 400 k-points, spin-polarised, light settings) on 4 vCPUs, summing to 2.1 min.", "r²SCAN single point (8 atoms, 2,250 k-points, spin-polarised): 5 s on one H100 GPU.", "r²SCAN relaxation, 6 runs (4 atoms, spin-polarised): from 9 s (864 k-points, 5 steps) to 82 s (4,500 k-points, 6 steps) on 4 vCPUs, summing to 3.3 min.", "r²SCAN relaxation (4 atoms, 4,500 k-points, spin-polarised, 6 steps): 30 s on 16 vCPUs (AMD EPYC).", "r²SCAN relaxation, 2 runs (spin-polarised): 5 s (4 atoms, 4,500 k-points, 6 steps) and 7 s (8 atoms, 2,250 k-points, 5 steps) on one H100 GPU.", "r²SCAN single point (8 atoms, 432 k-points, spin-polarised, light settings): 1.7 min on 4 vCPUs (AMD EPYC 9R45).", "r²SCAN single point with band energies (8 atoms, 2,250 k-points, bands at 524 k-points, spin-polarised): 41 s on 16 vCPUs (AMD EPYC).", "Together these used 47 vCPU-minutes and 17 s of an H100."]}}